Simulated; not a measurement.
{"formula": "ZrCuZn11", "space_group": "C2/m", "property": "electric field gradients and quadrupole couplings", "method": {"name": "r²SCAN", "program": "dft", "known_error": "In our tests on 74 crystals, 83 quadrupole couplings of various elements lay typically 10% from the measured ones, and within 25% four times in five, though small ones can be far off."}, "notes": ["The gradients are for atoms at rest. Vzz is the tensor's principal value of largest size. A coupling is the size of eQVzz/h, for the isotope's tabulated quadrupole moment Q (Stone, IAEA, INDC(NDS)-0833, 2021). A site's number counts its element's sites in the structure's order.", "At Zr, Zn1, Zn2, Zn3 and Zn4, a coarser mesh of k-points may change the gradient by up to a quarter, or by 0.04 × 10²¹ V/m² where it is small."], "caution": "Some of these results are doubtful; see the notes after them.", "structure": {"cell": {"a": 5.031, "b": 12.16, "c": 6.576, "beta": 112.31}, "sites": [["Zr", "2a", 0, 0, 0], ["Cu", "2d", 0, 0.5, 0.5], ["Zn", "2c", 0, 0, 0.5], ["Zn", "4e", 0.25, 0.25, 0], ["Zn", "8j", 0.1037, 0.3944, 0.2148], ["Zn", "8j", 0.1854, 0.1734, 0.3539]], "relaxed_in": "r²SCAN", "starting_structure": "a calculated one from the Alexandria database"}, "values": {"sites": {"Zr": {"Vzz_1e21_V_per_m2": -1.3, "asymmetry": 0.11, "isotope": "91Zr", "quadrupole_coupling_size_MHz": 5.53, "highest_NQR_line_MHz": 1.65}, "Cu": {"Vzz_1e21_V_per_m2": -1.17, "asymmetry": 0.53, "Vzz_axis": "at 45° to its shortest bond (to Zn)", "isotope": "63Cu", "quadrupole_coupling_size_MHz": 6.22, "highest_NQR_line_MHz": 3.25}, "Zn1": {"Vzz_1e21_V_per_m2": 2.66, "asymmetry": 0.71, "isotope": "67Zn", "quadrupole_coupling_size_MHz": 7.84, "highest_NQR_line_MHz": 2.18}, "Zn2": {"Vzz_1e21_V_per_m2": 1.92, "asymmetry": 0.69, "isotope": "67Zn", "quadrupole_coupling_size_MHz": 5.65, "highest_NQR_line_MHz": 1.57}, "Zn3": {"Vzz_1e21_V_per_m2": 2.49, "asymmetry": 0.49, "isotope": "67Zn", "quadrupole_coupling_size_MHz": 7.36, "highest_NQR_line_MHz": 2.12}, "Zn4": {"Vzz_1e21_V_per_m2": 3.4, "asymmetry": 0.71, "isotope": "67Zn", "quadrupole_coupling_size_MHz": 10.0, "highest_NQR_line_MHz": 2.78}}}, "ground_state": {"method": "r²SCAN", "program": "dft", "energy_above_hull_meV_per_atom": 0, "magnetic_order": "none"}, "notes_on_the_results": {"notes": ["At Cu, a coarser mesh of k-points changes the gradient by 8%.", "By Löwdin's projections, Cu's d orbitals hold 9.81 electrons, and dxy + dx²−y² − (dxz + dyz)/2 − dz² is 0.00, with z along the axis of Vzz. These counts move charge from anions to cations, so they compare only between sites with like neighbours, and to about 0.03 electron. A positive imbalance makes Vzz more positive, but uneven p orbitals, which aren't counted, often outweigh it."]}, "run_times": {"this_property": ["r²SCAN single point with electric field gradients, 2 runs (13 atoms): 18 s (480 k-points) and 32 s (1,120 k-points) on 16 vCPUs (AMD EPYC).", "r²SCAN single point (13 atoms, 480 k-points): 24 s on 16 vCPUs (AMD EPYC).", "Together these used 20 vCPU-minutes."]}}